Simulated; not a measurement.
{"formula": "ZnGeAsP", "space_group": "Cc", "property": "band gap under pressure", "method": {"name": "r²SCAN, from cells of slightly less and more volume with the shape and atoms relaxed, at 0 K", "program": "dft", "known_error": "In our tests of r²SCAN on nine mostly stiff crystals without moments, the gap's dE/d ln V was on average 1.0 eV from the measured one and its dE/dP 7 meV per GPa, though a soft crystal's error per GPa can be many times that."}, "notes": ["The remaining notes are on the crystal's structure and ground state.", "The gap in r²SCAN is typically 20 to 30% too narrow, by our tests."], "caution": "Some of these results are doubtful; see the notes after them.", "values": {"gap_slope_with_pressure_meV_per_GPa": null, "gap_slope_with_log_volume_eV": null, "least_direct_gap_slope_with_log_volume_eV": -7.03, "hydrostatic_bulk_modulus_GPa": 76.8}, "structure": {"cell": {"a": 7.87, "b": 7.863, "c": 6.72, "beta": 125.5}, "sites": [["Zn", "4a", 0, 0.1345, 0], ["Ge", "4a", 0.0136, 0.3798, 0.5001], ["As", "4a", 0.1341, 0.1245, 0.7501], ["P", "4a", 0.1317, 0.3781, 0.2505]], "relaxed_in": "r²SCAN", "starting_structure": "a calculated one from the Open Quantum Materials Database"}, "ground_state": {"method": "r²SCAN", "program": "dft", "energy_above_hull_meV_per_atom": 3, "band_gap_eV": 1.15, "magnetic_order": "none"}, "notes_on_the_results": {"notes": ["With 2% less and more volume (steps of 0.02 in ln V), and the shape and atoms relaxed, the pressure changes by +1.61 and −1.47 GPa, which is a bulk modulus of 76.8 GPa. Each 1% of volume changes a by 0.34%, b by 0.34% and c by 0.33%, and the angles too.", "The r²SCAN gap changes by +47 meV when squeezed and by −79 meV when stretched. Those make no single slope, as the bottom of the conduction bands moves to another k-point when stretched. The squeezed side alone gives a dE/d ln V of −2.35 eV and the stretched side −3.95, and neither counts as a result.", "The least direct gap changes by +142 meV when squeezed and by −139 meV when stretched, so its dE/d ln V is −7.03 eV and its dE/dP is 91.5 meV per GPa."]}, "run_times": {"this_property": ["r²SCAN relaxation in a fixed cell, 7 runs (8 atoms, 245 k-points): from 8 s (1 step) to 24 s (4 steps) on 16 vCPUs (AMD EPYC), summing to 99 s.", "r²SCAN single point with band energies, 3 runs (8 atoms, 60 k-points): from 16 s (bands at 68 k-points) to 17 s (bands at 73 k-points) on 4 vCPUs (AMD EPYC), summing to 49 s.", "Together these used 30 vCPU-minutes."]}}